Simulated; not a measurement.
{"series": "added N (1/4 for each (1×1) cell), on bare fcc (110) faces of the class: metal", "what_changes": "the material, and with it the slab's cell and thickness", "about": "These values are gathered from the members' own records, and the series may have further members that aren't given here. A pair of members is compared in the methods that have both. The methods disagree on it if two put it in opposite orders, each by more than any stated margin, and it's otherwise too close to tell if one is within that margin. Signs are counted likewise. A percentage is null where the mean size is within the margin. Agreement between methods doesn't show that they're right.", "quantities": [{"quantity": "the mean energy of 1/2 N₂(g) → N(surface), in eV", "methods_and_checks": ["r²SCAN+rVV10, on the lowest structures that a search on learned potentials and DFT's relaxations found. A mean or a change counts from the starting surface. RPBE and rev-vdW-DF2 are single points on the r²SCAN+rVV10 structures and lattice, and of those only rev-vdW-DF2 has dispersion. The cell keeps the untreated lattice, so a modified layer can be strained. Energies have no zero-point, thermal or spin–orbit terms, and none is a barrier. Against measurements, r²SCAN+rVV10 overbound atoms on metals by a mean 12% of their bonds (28% for halogens), where RPBE erred by 5%, and its shifts of levels were off by 38%. Both missed our marks."], "members": [{"member": "bare Al(110), at 2.2 per nm²", "note": "Back bonds broken in the cell: 3. Added atoms that lie beneath a neighbour: 2.", "r²SCAN+rVV10": -1.56, "RPBE": -0.83, "rev-vdW-DF2": -1.49}, {"member": "bare Cu(110), at 2.8 per nm²", "note": "The added atoms lie on the surface, and break none of its back bonds.", "r²SCAN+rVV10": 0.6, "RPBE": 1.32, "rev-vdW-DF2": 0.81}], "agreement": {"margin": 0.03, "all methods": {"on_each_member's_sign": {"agree": 2, "disagree": 0}, "on_each_pair's_order": {"agree": 1, "disagree": 0}}, "RPBE against r²SCAN+rVV10": {"on_each_member's_sign": {"agree": 2, "disagree": 0}, "on_each_pair's_order": {"agree": 1, "disagree": 0}, "mean_difference": 0.725, "mean_absolute_difference_as_percent_of_the_mean_size": 67.1, "mean_absolute_difference_in_changes_between_members_as_percent_of_their_mean_size": 0.5}, "rev-vdW-DF2 against r²SCAN+rVV10": {"on_each_member's_sign": {"agree": 2, "disagree": 0}, "on_each_pair's_order": {"agree": 1, "disagree": 0}, "mean_difference": 0.14, "mean_absolute_difference_as_percent_of_the_mean_size": 13.0, "mean_absolute_difference_in_changes_between_members_as_percent_of_their_mean_size": 6.5}}}, {"quantity": "the change of the work function, in eV", "methods_and_checks": [{"for": ["bare Al(110), at 2.2 per nm²"], "about": "r²SCAN+rVV10, on the lowest structures that a search on learned potentials and DFT's relaxations found. A mean or a change counts from the starting surface. RPBE and rev-vdW-DF2 are single points on the r²SCAN+rVV10 structures and lattice, and of those only rev-vdW-DF2 has dispersion. The cell keeps the untreated lattice, so a modified layer can be strained. Energies have no zero-point, thermal or spin–orbit terms, and none is a barrier. Against measurements, r²SCAN+rVV10 overbound atoms on metals by a mean 12% of their bonds (28% for halogens), where RPBE erred by 5%, and its shifts of levels were off by 38%. Both missed our marks. A rebuilt layer's shift of levels depends on the structure that its search ended in, which all the methods share. In 76 such layers a second search moved it by a mean 22% (0.24 eV) in r²SCAN+rVV10, and by up to 2 eV, with a change of sign. It moved 78 plain overlayers' shifts by a mean 4%, and seven of those by 0.05 to 0.5 eV."}, {"for": ["bare Cu(110), at 2.8 per nm²"], "about": "r²SCAN+rVV10, on the lowest structures that a search on learned potentials and DFT's relaxations found. A mean or a change counts from the starting surface. RPBE and rev-vdW-DF2 are single points on the r²SCAN+rVV10 structures and lattice, and of those only rev-vdW-DF2 has dispersion. The cell keeps the untreated lattice, so a modified layer can be strained. Energies have no zero-point, thermal or spin–orbit terms, and none is a barrier. Against measurements, r²SCAN+rVV10 overbound atoms on metals by a mean 12% of their bonds (28% for halogens), where RPBE erred by 5%, and its shifts of levels were off by 38%. Both missed our marks."}], "members": [{"member": "bare Al(110), at 2.2 per nm²", "r²SCAN+rVV10": 0.0, "RPBE": -0.02, "rev-vdW-DF2": -0.02}, {"member": "bare Cu(110), at 2.8 per nm²", "r²SCAN+rVV10": 0.08, "RPBE": 0.07, "rev-vdW-DF2": 0.09}], "agreement": {"margin": 0.03, "all methods": {"on_each_member's_sign": {"agree": 1, "disagree": 0, "too_close_to_tell": 1}, "on_each_pair's_order": {"agree": 1, "disagree": 0}}, "RPBE against r²SCAN+rVV10": {"on_each_member's_sign": {"agree": 1, "disagree": 0, "too_close_to_tell": 1}, "on_each_pair's_order": {"agree": 1, "disagree": 0}, "mean_difference": -0.015, "mean_absolute_difference_as_percent_of_the_mean_size": 37.5, "mean_absolute_difference_in_changes_between_members_as_percent_of_their_mean_size": 12.5}, "rev-vdW-DF2 against r²SCAN+rVV10": {"on_each_member's_sign": {"agree": 1, "disagree": 0, "too_close_to_tell": 1}, "on_each_pair's_order": {"agree": 1, "disagree": 0}, "mean_difference": -0.005, "mean_absolute_difference_as_percent_of_the_mean_size": 37.5, "mean_absolute_difference_in_changes_between_members_as_percent_of_their_mean_size": 37.5}}}]}